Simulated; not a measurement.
{"formula": "Pd12Pt3Al", "space_group": "P4/mmm", "property": "Bader charges", "method": {"name": "r²SCAN, with Bader's analysis of the density", "program": "our DFT code", "known_error": "In our tests on over 100 crystals, our DFT code's and VASP's mean charges of an element differed by 0.01 e in the median, and by about 0.3 e at most, in perchlorates, where our DFT code's match a calculation with all the electrons."}, "notes": ["Sites are numbered by element in the order of the structure's list, and are given only where an element's atoms differ by 0.05 e or more.", "A Bader charge is not an oxidation state: in a salt it's usually smaller, and in an alloy it also counts how the atoms share the space.", "Our own script averages the atoms' charges, and gives any maximum of the density on a bond between two like atoms of a non-metal or metalloid to those atoms.", "Electrons between the atoms, as in an electride, count as an atom's unless the density has a maximum there.", "The values leave out spin–orbit coupling."], "caution": "The crystal's structure or ground state is in some doubt; see the notes after the results.", "structure": {"cell": {"a": 3.903, "c": 15.61}, "sites": [["Pd", "1a", 0, 0, 0], ["Pd", "1b", 0, 0, 0.5], ["Pd", "2g", 0, 0, 0.2533], ["Pd", "4i", 0, 0.5, 0.1255], ["Pd", "4i", 0, 0.5, 0.3799], ["Pt", "1c", 0.5, 0.5, 0], ["Pt", "2h", 0.5, 0.5, 0.2504], ["Al", "1d", 0.5, 0.5, 0.5]], "relaxed_in": "r²SCAN", "starting_structure": "a calculated one from the Alexandria database"}, "values": {"mean_charges_e": {"Pd": -0.09, "Pt": -0.23, "Al": 1.83}, "charges_of_unlike_sites_e": {"Pd1": 0.08, "Pd2": -0.45, "Pd3": 0.05, "Pd4": 0.08, "Pd5": -0.29}, "mean_basin_volumes_Å3": {"Pd": 15.0, "Pt": 17.0, "Al": 6.8}}, "ground_state": {"method": "r²SCAN", "program": "our DFT code", "energy_above_hull_meV_per_atom": 18, "magnetic_order": "ferromagnetic", "kind_of_order_is_decided_in_this_method": false}, "notes_on_the_results": {"notes": ["The remaining notes are on the crystal's structure and ground state.", "The magnetic order is undecided, since the lowest states are too close to rank with confidence. DFT often gives a metal weak moments that the real one lacks, so this one's may not be real.", "The moments vanish in a run with spin–orbit coupling, so the magnetic order that is given may exist only without it."]}, "run_times": {"this_property": ["Our DFT code, r²SCAN single point with Bader charges (16 atoms, 1,152 k-points, spin-polarised): 2.1 min on 16 vCPUs (AMD EPYC)."]}}